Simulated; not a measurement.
{"formula": "Cr2S3", "space_group": "R-3c", "property": "magnetic ordering temperature, exchange couplings and magnons", "method": {"name": "r²SCAN fit to collinear orders' energies, with a classical Monte Carlo", "program": "The DFT code and UppASD 6.0.2", "known_error": "On insulators in our tests, it came within a quarter of the measured ordering temperature for 8 of 17, and was mostly too high."}, "notes": ["The couplings are from the energies of collinear orders, with the relaxed crystal held. 19 runs were made, in cells of up to 20 atoms. The k-meshes have 60 to 125 points.", "The magnons are from linear spin-wave theory without anisotropy.", "The Curie–Weiss temperature is much rougher than an ordering temperature, and can have the wrong sign where couplings compete.", "A coupling's neighbours are the number of such pairs that an atom of its first site has, on average.", "With the same couplings, quantum spins S would have mean-field and Curie–Weiss temperatures (S + 1)/S times as large as these classical ones.", "For Cr, Mn, Fe and Ni, r²SCAN's couplings are about 1.2 to 2.2 times too strong (judging by Alaei et al., arXiv:2504.15764). Classical spins order too low, which partly hides that in the temperature.", "The remaining notes are on the crystal's structure and ground state.", "r²SCAN can choose the wrong magnetic order, or give one to a crystal that really has none."], "caution": "Some of these results are doubtful; see the notes after them.", "values": {"curie_temperature_K": 242, "mean_field_temperature_K": 315, "curie_weiss_temperature_K": 315, "model_keeps_the_order": true, "magnon_bandwidth_meV": 98, "spin_wave_stiffness_meV_Å2": 119, "exchange_stiffness_pJ_per_m": 3.3, "mean_spins_with_what_they_induce_μB": {"Cr": 3.0}, "chief_couplings": [{"pair": "Cr–Cr", "distance_Å": 3.13, "neighbours": 1, "J_meV": 11.1}, {"pair": "Cr–Cr", "distance_Å": 3.51, "neighbours": 3, "J_meV": 4.5}, {"pair": "Cr–Cr", "distance_Å": 4.17, "neighbours": 3, "J_meV": 6.5}, {"pair": "Cr–Cr", "distance_Å": 4.42, "neighbours": 6, "J_meV": 7.5}, {"pair": "Cr–Cr", "distance_Å": 6.81, "neighbours": 3, "J_meV": -1.7}, {"pair": "Cr–Cr", "distance_Å": 7.48, "neighbours": 6, "J_meV": -0.44}]}, "measured": ["Measured on Cr2S3 (rhombohedral): Curie temperature 120 K (ferrimagnetic).", "Measured on Cr2S3 (phase not stated): Curie temperature 120 K (2D thin layers).", "Measured on Cr2S3 (trigonal, R-3): Curie-Weiss temperature -585 K (Curie-Weiss fit above 300 K)."], "structure": {"cell": {"a": 6.036, "c": 16.265}, "sites": [["Cr", "12c", 0, 0, 0.1536], ["S", "18e", 0.3065, 0, 0.25]], "relaxed_in": "r²SCAN", "starting_structure": "a guess, made by putting other elements into a known structure and scaling its cell"}, "ground_state": {"method": "r²SCAN", "program": "dft", "energy_above_hull_meV_per_atom": 7, "magnetic_order": "ferromagnetic"}, "notes_on_the_results": {"notes": ["They are fitted to E = −Σ J e·e over pairs of unit vectors, so a positive J favours parallel spins. There are 12 couplings, out to 7.5 Å, which take in those of longer bonds. Of the couplings, 6 are too small to tell from none, and taken as none. The fit misses the energies by 0.89 meV per spin, where those energies span 74 meV per spin. With only 7 of the couplings it misses by 2.4, so the others may be standing in for something else, and the results are rough.", "All of one atom's couplings add up to: Cr +81.3 meV.", "In the model this order is stable against every small turn, so no spiral, canting or other order lies lower.", "The remaining notes are on the crystal's structure and ground state.", "The crystal lies 7 meV per atom above another structure of this formula, a measured one (COD 9007441) in space group R-3.", "Without a U, the gap in r²SCAN of a compound with moments on an open d shell can be several times too narrow."]}, "run_times": {"this_property": ["r²SCAN single point, 7 runs (spin-polarised): from 9 s (10 atoms, 5×5×5 k-mesh) to 18 s (20 atoms, 64 k-points) on 4 vCPUs (AMD EPYC), summing to 93 s.", "r²SCAN single point, 12 runs (20 atoms, spin-polarised): from 6 s (60 k-points) to 14 s (64 k-points) on 16 vCPUs (AMD EPYC), summing to 1.9 min.", "UppASD, classical Heisenberg Monte Carlo temperature scan with the model's ground state and spin waves (4 spins and 44 couplings per cell, supercells of some thousands of spins): 23 s on 16 vCPUs (AMD EPYC).", "Together these used 42 vCPU-minutes."]}}